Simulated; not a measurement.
{"formula": "La8Ir5Pd", "space_group": "I-4", "property": "surface energy and work function", "of": {"face": "(1 1 0)", "terminations": ["Pd, with Ir at 0.79 Å beneath it as cut", "Ir, with La at 0.11 Å beneath it as cut"]}, "method": {"name": "r²SCAN on a slab", "program": "dft", "known_error": "In our r²SCAN tests, work functions were 0.2 eV too low on average and up to 0.7 (37 faces of 16 crystals), and five elements' mean surface energies within 21% of measurement; compounds' are untested."}, "notes": ["The surface stress is rough: in our test on one face of a metal, it went from 0.8 to 1.9 N/m with the mesh and the thickness.", "The slab's two sides differ, so its energy and stress are their means, and any pair of numbers is in the order of the terminations.", "The slab is bare and stoichiometric. A learned potential (PET-OMat) chose its cut and starting positions, from which r²SCAN relaxed it, with its middle held. A reconstruction may have been missed, and no other thickness was tried.", "The values leave out spin–orbit coupling."], "caution": "Some of these results are doubtful; see the notes after them.", "values": {"mean_surface_energy_J_per_m2": 0.93, "work_function_eV": [3.31, 2.78], "mean_tensile_surface_stress_averaged_over_directions_N_per_m": 0.2, "outer_atoms_move_out_from_slab_middle_A": [{"Pd": -0.11}, {"Ir": -0.65}]}, "structure": {"cell": {"a": 9.062, "c": 8.955}, "sites": [["La", "8g", 0.0568, 0.3033, 0.9281], ["La", "8g", 0.0588, 0.1871, 0.3213], ["Ir", "2a", 0, 0, 0], ["Ir", "8g", 0.1296, 0.2478, 0.623], ["Pd", "2c", 0, 0.5, 0.25]], "relaxed_in": "r²SCAN", "starting_structure": "a calculated one from the Alexandria database", "slab": {"atoms": 28, "thickness_A": 12.8, "surface_cell": {"a": 7.82, "b": 7.82, "gamma": 110.1}}}, "ground_state": {"method": "r²SCAN", "program": "dft", "energy_above_hull_meV_per_atom": 0, "magnetic_order": "none"}, "notes_on_the_results": {"notes": ["The cut breaks 13.9 La–Ir (2.90 to 3.48 Å), 10.5 La–La (3.61 to 3.97 Å) and 7.0 La–Pd (2.95 to 3.43 Å) bonds per nm², for the two new faces together.", "Another cut of this face, which the learned potential puts about as low or lower, wasn't calculated to the end or failed a check."]}, "run_times": {"this_property": ["The learned potential PET-OMat, first guess at the structure, which DFT may not use (14 atoms): 7 s on 4 vCPUs (AMD EPYC).", "The learned potential PET-OMat, screening and relaxations of candidate slabs, 4 runs (at most 112 atoms): from 67 s (1 face) to 5.6 min (13 faces) on 16 vCPUs (AMD EPYC), summing to 10 min.", "r²SCAN relaxation in a fixed cell, 6 runs (cell with vacuum): from 2.5 min (42 atoms, 20 k-points, 8 steps) to 15 min (56 atoms, 15 k-points, 7 steps) on 16 vCPUs, summing to 36 min.", "r²SCAN single point, 11 runs: from 2.3 min to 6.2 min (both of those: 28 atoms, 308 k-points) on 16 vCPUs, summing to 42 min.", "Together these used 24 vCPU-hours.", "These runs were for 6 cuts of its faces together."]}}